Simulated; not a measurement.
{"step": "CCCCC* → CCCC* + C*", "face": "Mo(321)", "about": "Part of a survey of atoms and small clusters of C, B, Si and P, some with N or O, which a precursor or co-reactant might leave in the thermal atomic layer deposition of Mo on itself. The slab was cut from the crystal at rev-vdW-DF2's lattice (a = 3.149 Å), and is 8.2 Å thick, with its lowest 45% of atoms held. It has narrow (110) terraces, between close-packed steps. In rev-vdW-DF2's tests of this slab with Cl, CO and an adatom, a finer k-mesh than the energies' moved an energy of adsorption by up to 0.02 eV (0.9%), a wider cell (where the site was the same) by 0.010 eV (0.5%), and more held layers by 0.007 eV (0.4%), where the percentages are of those energies' mean size.", "method": "Plane-wave PAW DFT in our DFT code. rev-vdW-DF2 made the structures and vibrations, from starts that learned potentials proposed, and r²SCAN+rVV10, optB88-vdW and RPBE are single points on those structures. optB88-vdW is close kin to rev-vdW-DF2, so their agreement shows little, and RPBE has no dispersion, so it binds large fragments too weakly. A star marks what is adsorbed. Each fragment is alone in its cell on a clean face, where a film that grows is crowded and rough. Energies are electronic, with no zero-point energy unless they say so. The slab is Mo66, with its lowest 30 atoms held, in a cell of 1.11 nm² by 22.5 Å, with a dipole correction. Its k-mesh is 2×2 shifted for structures and 3×3 for energies, which are extrapolated from a Gaussian smearing of 0.2 eV. Each energy had a search for lower electronic states. rev-vdW-DF2's also tested for a magnet, and the other methods have spin only where it found one. Wavenumbers are with the slab held still, so by the reduced mass the stretch of a bond to one of its atoms is too low, by up to about half where that atom is much the lighter. Reactants and products are each at their lowest found, and apart, from runs that aren't among those timed here. Atoms count as bonded within 1.22 times the sum of their covalent radii plus 0.1 Å, and hollows of different stacking aren't told apart.", "search": "The learned potential PET-MAD began 18 scans and 40 guesses with the bonds half made, and refined the lowest, which it also tried at 24 other places. Another learned potential climbed from 32 copies of the lowest tops. DFT tried 1 of the lowest paths, and a lower one may exist. Moves between sites and conformers are taken to be faster than the step. One calculator jumped between all these structures, which is the likely cause of any warning on its trajectory's energy.", "known_errors": ["Against 15 barriers of small molecules on Ru, Rh, Ir and NiAl, derived from measurements (three are those of functionals that match molecular beams, one of them RPBE), the mean absolute error was 0.41 eV (46% of the mean size) in rev-vdW-DF2, 0.50 (55%) in r²SCAN+rVV10, 0.35 (39%) in optB88-vdW and 0.16 (18%) in RPBE. On average rev-vdW-DF2 put the 7 from the gas 0.56 eV (77%) too low, the 5 splittings on the surface 0.29 eV (31%) too low and the 3 recombinations 0.28 eV (22%) too high. In rev-vdW-DF2, 29 differences between them of over 0.2 eV (0.87 on average) were 58% off, and 86% had the right sign. So rev-vdW-DF2 missed our pass mark (0.2 eV and 25%, with differences under 50% off and 85% right in sign). RPBE met it. Trends between faces are barely tested. No measured case had a halogen, a precursor or a large ligand, or was on Mo or a silicide.", "No measured case had B, Si, P, a bare cluster or a C–C scission, and the error in an energy of formation grows with each atom.", "A random 162 steps were searched again on PET-MAD alone, about three times as hard and from another seed. In rev-vdW-DF2 its top was over 0.1 eV lower (about 14% of a typical barrier) in 24, and that much higher in 11. Only 10 of the lower ones were converged saddles that lead to the products, and those were at most 0.5 eV lower.", "As a test of the program alone, VASP made r²SCAN+rVV10 single points on the same structures for 1099 steps of smaller fragments without spin. Its barriers differed from our DFT code's by a mean 0.004 eV (0.6% of their mean size), and by at most 0.03."], "outcome": "The top is a saddle that was converged on DFT's forces, with a negative curvature along its mode. DFT relaxations from its two sides gave the structures before and after it. Those could stop at 0.05 eV/Å, so either may be a shelf and no true minimum.", "top_above_the_reactants_eV": {"rev-vdW-DF2": 0.73, "r²SCAN+rVV10": 0.75, "optB88-vdW": 0.73, "RPBE": 0.73, "range": "0.02 eV, 3% of their mean size (0.02 eV without RPBE)"}, "reaction_energy_eV": {"rev-vdW-DF2": 0.04, "r²SCAN+rVV10": -0.02, "optB88-vdW": 0.01, "RPBE": 0.03, "range": "0.06 eV, of values near zero (0.06 eV without RPBE)", "signs": "too near zero to tell"}, "rates": {"about": "By transition-state theory, at kT/h over the highest in free energy of the top and the two sides, with no tunnelling, diffusion or count of equivalent paths. Where two fragments meet, a constant is per site, and is to be multiplied by both coverages. The adsorbate's atoms vibrate harmonically on a rigid slab, with imaginary modes and those under 50 cm⁻¹ raised to that, which understates the entropy of what is loosely bound.", "°C": [200, 300, 400], "forward": {"rev-vdW-DF2_zero_point_change_to_the_top_eV": -0.06, "rev-vdW-DF2_prefactor_over_the_top_at_300_°C_per_s": "1.1e+13", "log10_rate_constant_per_s": {"rev-vdW-DF2": [5.8, 7.1, 8.0], "r²SCAN+rVV10": [5.6, 6.9, 7.9], "optB88-vdW": [5.8, 7.1, 8.1], "RPBE": [5.8, 7.1, 8.0], "range": [0.2, 0.2, 0.2], "range_without_RPBE": [0.2, 0.2, 0.2]}}, "backward": {"rev-vdW-DF2_zero_point_change_to_the_top_eV": -0.01, "rev-vdW-DF2_prefactor_over_the_top_at_300_°C_per_s": "4.1e+12", "log10_rate_constant_per_s": {"rev-vdW-DF2": [5.3, 6.6, 7.5], "r²SCAN+rVV10": [4.5, 5.9, 6.9], "optB88-vdW": [5.0, 6.4, 7.3], "RPBE": [5.2, 6.5, 7.4], "range": [0.8, 0.7, 0.6], "range_without_RPBE": [0.8, 0.7, 0.6]}}}, "in_rev-vdW-DF2": {"apart": {"CCCCC*": "C to 4 Mo (×3); C to 3 Mo (×2)", "C*": "C to 4 Mo", "CCCC*": "C to 3 Mo (×2); C to 4 Mo (×2)"}, "along_the_path": {"before": {"eV_against_the_top_on_the_structures_mesh": -0.76, "parting_C1–C2_Å": 1.45, "bonded": "C to 4 Mo (×3); C to 3 Mo (×2)"}, "top": {"eV_against_the_top_on_the_structures_mesh": 0.0, "parting_C1–C2_Å": 2.09, "bonded": "C to 4 Mo (×3); C to 3 Mo (×2)"}, "after": {"eV_against_the_top_on_the_structures_mesh": -0.13, "parting_C1–C2_Å": 2.54, "bonded": "C to 4 Mo (×3); C to 3 Mo (×2)"}}, "at_the_top": {"bonds_to_the_slab_Å": {"C1–Mo(s)": [2.06, 2.12, 2.19, 2.21], "C2–Mo(s)": [2.08, 2.11, 2.28], "C3–Mo(s)": [2.29, 2.41, 2.47, 2.55], "C4–Mo(s)": [2.24, 2.29, 2.29], "C5–Mo(s)": [2.15, 2.18, 2.23, 2.28]}, "own_bonds_Å": {"C2–C3": 1.45, "C3–C4": 1.49, "C4–C5": 1.43}, "bader_charge_e": -3.42, "bader_charges_e": {"C1": -1.02, "C2": -0.67, "C3": -0.39, "C4": -0.51, "C5": -0.83}, "work_function_eV": {"clean": 4.45, "with_it": 4.72}, "d_band_centre_of_the_bonded_atoms_when_clean_eV": -0.2, "largest_move_of_a_slab_atom_Å": 0.34, "wavenumbers_cm-1": "240i 290 314 369 395 420 448 461 492 511 534 566 829 1068 1128", "structure_Å": "C1 0.00 0.00 0.08; C2 0.68 -1.89 0.66; C3 2.10 -2.03 0.48; C4 2.68 -3.40 0.64; C5 3.98 -3.74 0.16; Mo(s) -1.35 0.67 -1.41; Mo(s) 0.72 -1.31 -1.54; Mo(s) 1.53 1.17 -0.65; Mo(s) -1.34 -1.73 0.15; Mo(s) 0.54 -3.89 0.02; Mo(s) 2.74 -3.11 -1.58; Mo(s) 3.52 -0.63 -0.65; Mo(s) 2.68 -5.61 0.03; Mo(s) 4.74 -5.01 -1.44; Mo(s) 5.58 -2.55 -0.64"}}, "run_times": ["a search for a fragment's poses with the learned potential PET-MAD (71 atoms): 371 s on 16 vCPUs (AMD EPYC).", "a search for a step's saddles with the learned potential PET-MAD (71 atoms): 357 s on 16 vCPUs (Intel Xeon).", "rev-vdW-DF2 search for a saddle and its ends in our DFT code, with the learned potential PET-MAD choosing the steps (71 atoms): 360 s on 16 vCPUs (Intel Xeon).", "rev-vdW-DF2 relaxation of a slab in our DFT code (66 atoms): 29 s on 16 vCPUs (AMD EPYC).", "rev-vdW-DF2 single point on a slab in our DFT code, with a search for lower electronic states, 3 runs (66 to 71 atoms): 15 to 776 s each on 16 vCPUs (AMD EPYC, Intel Xeon).", "r²SCAN+rVV10 single point on a slab in our DFT code, with a search for lower electronic states, 2 runs (66 to 71 atoms): 109 to 184 s each on 16 vCPUs (AMD EPYC, Intel Xeon).", "optB88-vdW single point on a slab in our DFT code, with a search for lower electronic states, 2 runs (66 to 71 atoms): 31 to 62 s each on 16 vCPUs (AMD EPYC).", "RPBE single point on a slab in our DFT code, with a search for lower electronic states, 2 runs (66 to 71 atoms): 29 to 117 s each on 16 vCPUs (AMD EPYC, Intel Xeon).", "searches for saddles and their ends with a learned potential, and not DFT (71 atoms): 6 s on one shared H100.", "rev-vdW-DF2 force constants of an adsorbate by finite differences in our DFT code (71 atoms): 456 s on 16 vCPUs (AMD EPYC)."]}